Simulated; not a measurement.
{"defect": "Hf in place of In", "place": "6.6 Å into the amorphous In₃GaZn₂O₈ from interface 1, amorphous In₃GaZn₂O₈ under amorphous HfO₂", "stack": "amorphous HfO₂ on amorphous In₃GaZn₂O₈", "series": ["Hf on the In site of amorphous In₃GaZn₂O₈ in a stack of amorphous HfO₂ on amorphous In₃GaZn₂O₈, by its depth at interface 1, amorphous In₃GaZn₂O₈ under amorphous HfO₂"], "model": "The clean cell has 260 atoms and is 11.0 × 11.0 Å in the plane. It repeats 14 Å of amorphous In₃GaZn₂O₈ and 12 Å of amorphous HfO₂, with no vacuum. The periodic stack has 14 Å of amorphous In₃GaZn₂O₈ and 12 Å of amorphous HfO₂, with two abrupt interfaces and no hydrogen. Both glasses were melted and quenched together, with walls to keep their cations from mixing, on the learned potential NEP89, and then annealed on the learned potential PET-MAD, while a restraint kept the layers from polarising along the normal. This one was chosen from 8 that r²SCAN relaxed, by their energies, gaps, built-in fields and odd coordinations. It was quenched as InGaZnO₄, and In then replaced half of the Ga, evenly in depth and on the sites with more neighbours. r²SCAN aged it by keeping whichever of 812 local disturbances lowered it, and relaxed its atoms and its period at a fixed area. The glass rearranged on that replacement, with atoms moving by up to 2.3 Å, so a site may have other neighbours than in the InGaZnO₄ stack. The disorder of so small a cell leaves a built-in field of about 0.4 V/nm in the amorphous In₃GaZn₂O₈, in r²SCAN. It is one model of many possible local structures.", "method": "Plane-wave PAW DFT in our DFT code, with waves that fade out about a cutoff of 510 eV and end at 561, the one k-point (¼, ¼, ¼) and 0.01 eV of Gaussian smearing. The meta-GGA r²SCAN and the screened hybrid HSE06 each relaxed all the atoms, at a fixed lattice. The learned potential PET-MAD, which knows no charge, relaxed 44 starts near this site and proposed 10 forms. Rough neutral single points, and then the relaxed states' orbitals, suggested which charges could be stable with the Fermi level between about -0.3 and 2.5 eV on HSE06's scale below. No charge past ±4 was tried, nor past ±2 in a cell that differs from the clean one only by an O atom or an added H. r²SCAN relaxed the likeliest forms, and some that were built by rule, with the charge +1 or 0. In each charge that it held, it also relaxed any new form among the lowest two that another learned potential found from those forms and 32 or more distortions. That search had two rounds, whose starts and forms are counted together, repeats included. The second had more and other distortions, and handed up to twice as many forms to r²SCAN. HSE06 relaxed the lowest of them and further starts, with the charge +1 or 0. Each charge's lowest state was then solved again, in every functional, with a free spin and a search for lower electronic states. A charge counts only if it stays at the defect. Its periodic images are removed by this study's own solution of Komsa and Pasquarello's model, with a Gaussian charge and a fitted dipole between layers of calculated permittivity, lined up at the far atoms. As a check, HSE06 relaxed each state again in a cell of twice the area, without that search. A layer's band edges are calculated apart, in the same functional on a k-mesh, and lined up by the potential at its inner atoms. They are the bulk material's, and lack a thin layer's confinement, though a monolayer's are those of the lone sheet. A crystal's have r²SCAN's shift from spin–orbit coupling, which nothing else has, and a glass's lie in the tails of its bands. No energy has vibrations or temperature.", "known_errors": "Against 10 measured levels of dangling bonds at Si and SiC under SiO₂, HSE06 was 0.58 eV off on average (28% of the gap). That failed our check, as it did no better between like cases than predicting no change. On Si its +1/0 levels were on average 0.31 eV too low (28%), and its 0/−1 levels 0.13 eV too high (12%). On SiC those of a C adatom over a second-layer C, which may not be the measured centre, were 2.01 eV too high (62%). Against 46 measured levels of main-group defects in bulk crystals, placed in the middle of such stacks' channels, HSE06 gave a value for 43, and was 0.13 eV off on average (7% of the gap). That missed our marks, but beat predicting no change between like cases. Against 24 measured levels of transition metals placed likewise, HSE06 was 0.18 eV off on average (13% of the gap). That passed our check. Against 9 measured levels in insulators, which are less surely assigned, HSE06 gave a value for 7, and was 0.54 eV off on average (8% of the insulator's calculated gap), mostly too low. That missed our marks, but beat predicting no change between like cases. Against 36 measured valence offsets at insulators, HSE06 was 0.73 eV off on average (36% of their size), mostly too low. That missed our marks, but beat predicting no change between like cases. HSE06's isotropic hyperfine couplings were a median of 22% from 9 measured ones. That missed our marks, but beat predicting no change between like cases. A 4×4 k-mesh moved r²SCAN's formation energies of seven defects by up to 0.03 eV (about 1%) in a stack on Si that is 12 Å wide, and a Si vacancy's by 0.18 eV (about 5%) in one of 11 Å. The search for forms had one round unless the method says two, and it can miss a lower one, above all in a glass. After one round, a harder search put some charge over 0.1 eV lower in r²SCAN in 18 of 70 random defects, by 0.55 eV on average (19% of those formation energies) and up to 1.3. After two, a third round did so in 8 of 50 others, by 0.47 eV on average (23% of those formation energies) and up to 1.0. A state with fewer than two unpaired electrons had our DFT code's light search for lower electronic states, and its standard one lowered none of 180 such states. In 139 defects, VASP's r²SCAN levels on the same structures differed by 0.02 eV on average (0.8% of the first layer's HSE06 gap).", "notes": ["None of the other charges that were tried gave HSE06 a deep level in that range. This cell can't show a shallow level."], "conventions": "Edges, levels and orbitals count from each functional's own valence edge of amorphous In₃GaZn₂O₈, where that layer comes nearest to the defect. A formation energy has the Fermi level there, and exchanges atoms with hcp Hf and tetragonal In. A solid element has its r²SCAN structure, a dense k-mesh, and no spin unless it's Cr, Mn, Fe, Co or Ni. A hybrid's energy for a metal is a doubtful zero, as the program often warned there of an unstable state, and its search lowered Co and Ni by 0.1 to 0.3 eV an atom. Atoms keep their numbers in the clean stack. The near atoms' places count from the defect's centre, with z across the layers. Each is at its periodic image nearest that, so a bond may cross the cell's edge. An IAO charge is an atom's charge in our DFT code's intrinsic atomic orbitals.", "the_site_in_the_clean_stack_in_HSE06": {"atoms": [{"atom": "In4", "bonds_angstrom": ["O 2.119", "O 2.157", "O 2.183", "O 2.208", "O 2.221", "O 2.270"], "iao_charge": 1.24}]}, "band_edges_eV": {"HSE06": {"amorphous In₃GaZn₂O₈": {"valence": 0.0, "conduction": 2.26}, "amorphous HfO₂": {"valence": -0.15, "conduction": 5.4}}, "HISS": {"amorphous In₃GaZn₂O₈": {"valence": 0.0, "conduction": 3.19}, "amorphous HfO₂": {"valence": -0.19, "conduction": 6.17}}, "TASK": {"amorphous In₃GaZn₂O₈": {"valence": 0.0, "conduction": 2.07}, "amorphous HfO₂": {"valence": -0.32, "conduction": 5.0}}, "r²SCAN": {"amorphous In₃GaZn₂O₈": {"valence": 0.0, "conduction": 1.18}, "amorphous HfO₂": {"valence": -0.25, "conduction": 4.19}}}, "lowest held charges as the Fermi level rises through the gap of amorphous In₃GaZn₂O₈": {"HSE06": ["+1"], "HISS": ["+1"], "TASK": ["+1"], "r²SCAN": ["+1"]}, "charge_states": [{"charge": "+1", "formation_energy_eV": {"HSE06": -8.24, "HISS": -9.0, "r²SCAN": -7.18}, "in_HSE06": {"net_spin_moment_mu_B": 0, "atoms": [{"atom": "Hf261", "bonds_angstrom": {"O235": 2.027, "O220": 2.06, "O66": 2.063, "O196": 2.114, "O119": 2.185, "O115": 2.222}, "iao_charge": 1.65}], "new_bonds_angstrom": {"O66–Hf261": 2.06, "O115–Hf261": 2.22, "O119–Hf261": 2.19, "O196–Hf261": 2.11, "O220–Hf261": 2.06, "O235–Hf261": 2.03}, "largest_move_of_a_host_atom_angstrom": {"within 5 Å": 0.16, "beyond": 0.08}, "included_correction_for_periodic_images_eV": 0.07, "near_atoms_angstrom": {"Hf261": [0.0, 0.0, 0.0], "O235": [1.42, 1.44, -0.16], "O220": [-0.68, -0.2, -1.93], "O66": [1.28, -1.61, 0.19], "O196": [-0.53, 0.27, 2.03], "O119": [-1.72, 1.33, -0.2], "O115": [-1.47, -1.63, 0.37], "Ga18": [-2.51, 0.74, -1.8], "In34": [-2.58, -0.59, 2.08], "Ga8": [-1.45, 3.09, 0.27], "O112": [-0.17, 3.04, 1.6], "In30": [-0.36, -3.46, 0.9], "Zn42": [1.89, 2.77, 1.31], "In22": [3.04, 1.31, -1.46], "Zn48": [2.54, -2.05, 1.66], "O69": [2.28, 0.06, -2.91], "Ga12": [-0.78, 1.94, 3.09]}}, "change of HSE06's formation energy in a cell of twice the area, eV": 0.0}], "to_add_to_HSE06's_formation_energies_eV": {"with Hf from amorphous HfO₂ that is in equilibrium with the element O": 10.39}, "charges_tried_and_not_held": {"HSE06": {"0": "an electron lay in the stack's own empty states, wholly or in part"}, "r²SCAN": {"0": "an electron lay in the stack's own empty states, wholly or in part"}}, "agreement_of_the_functionals": {"formation_energies_of_one_sign": "1 of 1"}, "run_times": ["r²SCAN relaxation in our DFT code, 8 runs (260 atoms): 135 to 1,386 s each on 16 vCPUs (AMD EPYC, Intel Xeon).", "search of the defect's forms with the learned potential PET-MAD, 2 runs (260 atoms): 128 to 163 s each on 16 vCPUs (Intel Xeon).", "r²SCAN single point with a search for lower states in our DFT code, 2 runs (260 atoms): 209 to 214 s each on 32 vCPUs (AMD EPYC).", "r²SCAN rough single points on the proposed forms in our DFT code, 2 runs (260 atoms): 44 to 313 s each on 16 vCPUs (AMD EPYC).", "relaxations with a learned potential, and not DFT, 2 runs (260 atoms): 7 to 10 s each on one shared H100.", "HSE06 relaxation in our DFT code (260 atoms): 35 s on one H200.", "HSE06 single point with a search for lower states in our DFT code (260 atoms): 1,199 s on 32 vCPUs (AMD EPYC).", "HSE06 relaxation in our DFT code, 2 runs (260 atoms): 618 to 1,242 s each on 32 vCPUs (AMD EPYC 9755).", "HSE06 single point with a search for lower states in our DFT code (260 atoms): 64 s on one H100.", "HISS single point with a search for lower states in our DFT code, 2 runs (260 atoms): 1,309 to 1,479 s each on 32 vCPUs (AMD EPYC).", "TASK single point with a search for lower states in our DFT code, 2 runs (260 atoms): 177 to 265 s each on 32 vCPUs (AMD EPYC).", "HSE06 relaxation in our DFT code, 2 runs (520 atoms): 41 to 58 s each on one H100."]}